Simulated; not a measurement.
{"formula": "RbLaBe2F8", "space_group": "R-3", "property": "electric field gradients and quadrupole couplings", "method": {"name": "r²SCAN", "program": "dft", "known_error": "In our tests on 74 crystals, 83 quadrupole couplings of various elements lay typically 10% from the measured ones, and within 25% four times in five, though small ones can be far off."}, "notes": ["The gradients are for atoms at rest. Vzz is the tensor's principal value of largest size. A coupling is the size of eQVzz/h, for the isotope's tabulated quadrupole moment Q (Stone, IAEA, INDC(NDS)-0833, 2021). A site's number counts its element's sites in the structure's order.", "The remaining notes are on the crystal's structure and ground state.", "The gap of a halide in r²SCAN is typically 25 to 35% too narrow, by our tests."], "caution": "The crystal's structure or ground state is in some doubt; see the notes after the results.", "structure": {"cell": {"a": 5.149, "c": 22.693}, "sites": [["Rb", "3a", 0, 0, 0], ["La", "3b", 0, 0, 0.5], ["Be", "6c", 0, 0, 0.2542], ["F", "6c", 0, 0, 0.3192], ["F", "18f", 0.0174, 0.2899, 0.7735]], "relaxed_in": "r²SCAN", "starting_structure": "a calculated one from the Alexandria database"}, "values": {"sites": {"Rb": {"Vzz_1e21_V_per_m2": 3.04, "asymmetry": 0.0, "isotope": "87Rb", "quadrupole_coupling_size_MHz": 9.8, "highest_NQR_line_MHz": 4.9}, "La": {"Vzz_1e21_V_per_m2": -0.29, "asymmetry": 0.0, "Vzz_axis": "along c", "isotope": "139La", "quadrupole_coupling_size_MHz": 1.46, "highest_NQR_line_MHz": 0.312}, "Be": {"Vzz_1e21_V_per_m2": -0.44, "asymmetry": 0.0, "isotope": "9Be", "quadrupole_coupling_size_MHz": 0.566, "highest_NQR_line_MHz": 0.283}, "F1": {"Vzz_1e21_V_per_m2": 5.65, "asymmetry": 0.0}, "F2": {"Vzz_1e21_V_per_m2": 5.48, "asymmetry": 0.26}}}, "ground_state": {"method": "r²SCAN", "program": "dft", "energy_above_hull_meV_per_atom": 69, "magnetic_order": "none"}, "notes_on_the_results": {"notes": ["The remaining notes are on the crystal's structure and ground state.", "Started from a learned potential's guess instead, DFT relaxes the crystal into another form, with space group R-3 and 14.30 Å³ per atom, which is 29 meV per atom lower, and which the energy above the hull doesn't count."]}, "run_times": {"this_property": ["r²SCAN single point with electric field gradients (12 atoms, 196 k-points): 4 s on 4 vCPUs (AMD EPYC)."]}}